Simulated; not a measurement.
{"formula": "Pd2Ge", "space_group": "P4/nmm", "property": "optical response and colour of a metal", "method": {"name": "r²SCAN", "program": "dft", "known_error": "In our tests on 21 metals, its reflectance near 633 nm missed the measured one by 4 percentage points in the median, but by 19 to 28 in copper, TiN and AuAl₂, and in an earlier test by 38 in VN."}, "notes": ["The spectrum is that of independent particles, without local fields or spin–orbit coupling. The free electrons' damping isn't calculated, but taken as 0.1 eV. The transitions between bands are smeared by 0.1 eV, and their lifetimes, which would smooth peaks and dips, are left out.", "A reflectance is a flat surface's at normal incidence, and the colour is that of its mirror reflection in daylight. They and ε are means over polarisations. The film is free-standing and has that mean ε, and the sunlight is AM1.5G. The sphere is far smaller than the wavelength, and a value for a range is a mean over photon energy.", "The lowest plasmon is taken as the first energy at which ε₁ rises through zero with an ε₂ under 2, or under 5 if that zero is sharp. The strongest peak of energy loss can lie far higher. Over 8 eV ε₁ often grazes zero, so the plasmon can be many eV wide, and another zero could have counted. Its energy hasn't been tested against measurement."], "structure": {"origin_choice": 2, "cell": {"a": 3.806, "c": 6.412}, "sites": [["Pd", "2a", 0.75, 0.25, 0], ["Pd", "2c", 0.25, 0.25, 0.3661], ["Ge", "2c", 0.25, 0.25, 0.7414]], "relaxed_in": "r²SCAN", "starting_structure": "a calculated one from the Alexandria database"}, "values": {"unscreened_plasma_energy_of_free_electrons_eV": 3.27, "least_unscreened_plasma_energy_over_polarisations_eV": 2.82, "polarisation_of_plasmon_and_onset": "across c", "lowest_plasmon_eV": 16.29, "interband_onset_eV": null, "reflectance_percent": {"450 nm": 49, "550 nm": 53, "633 nm": 62, "650 nm": 64}, "permittivity_at_633_nm": {"ε1": -8.7, "ε2": 21}, "interband_ε2": {"0.5 eV": 36, "0.75 eV": 43, "1 eV": 47, "1.25 eV": 40, "1.5 eV": 35, "2 eV": 20, "3 eV": 14, "5 eV": 6.4}, "plasmonic_quality_−ε1/ε2_at_633_nm": 0.41, "colour_CIELAB": {"L*": 79, "a*": 5, "b*": 6, "C*": 7}, "sunlight_absorbed_by_an_opaque_piece_percent": 41, "daylight_through_a_10_nm_film_percent": 27, "width_of_hyperbolic_range_eV": 0.0, "absorption_of_a_small_sphere_in_water_um2_per_um3": {"400 to 700 nm": 16, "700 to 1350 nm": 3.9}, "mean_interband_ε2_from_800_to_2500_nm": 41}, "ground_state": {"method": "r²SCAN", "program": "dft", "energy_above_hull_meV_per_atom": 47, "magnetic_order": "none"}, "notes_on_the_results": {"notes": ["The free electrons' plasma energy is 3.27 eV (3.5 across c and 2.8 along c). The plasmon is given for light polarised across c, where the crystal conducts best. That polarisation's ε₁ first rises through zero at 0.46 eV, but with an ε₂ of 48 that is too damped to count as a plasmon. The lowest zero that is sharp, or has little loss, is the plasmon at 16.29 eV.", "Up to 8 eV, the mean ε₂ of the transitions between bands has a local peak of 49 at 0.9 eV. For light polarised across c, the ε₂ of the transitions between bands is already over 1 at 0.3 eV, the lowest energy that is looked at, so no onset is given. A clear window, in which it stays under 1 just above the plasmon, is looked for only where the plasmon lies under 5 eV.", "At 633 nm, by axis, ε is −5.8 + 17i across c and −15 + 31i along c. Depending on the polarisation, it reflects 59% across c and 70% along c, a contrast of 11 points.", "The absorption of a small sphere of it in water has no strong, clear peak between 0.5 and 5 eV, but rises to 75 μm² per μm³ by 5 eV. The sphere's plasmon needs ε₁ near −3.5 and a small ε₂.", "From 5.22 eV to 6.21 eV, ε₁ is negative for one polarisation and positive for another, and that is the widest of several such stretches. But to count as hyperbolic it has to be larger in size than ε₂ in both, and no such range is 0.05 eV wide. Within that stretch it comes nearest at 5.64 eV, where ε is −1.3 + 5.9i across c and 1.1 + 6.4i along c.", "The remaining notes are on the crystal's structure and ground state.", "The crystal lies 47 meV per atom above another structure of this formula, one from the Materials Project in space group P-62m."]}, "run_times": {"this_property": ["r²SCAN single point with independent-particle optics (6 atoms, 640 k-points, 320-point k-mesh for the optics, 100 bands, k·p interpolation between the k-points): 53 s on 4 vCPUs (AMD EPYC)."]}}